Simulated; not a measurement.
{"formula": "NaMnFeS3", "space_group": "P2_1/m", "property": "magnetic ground state among collinear orders", "method": {"name": "r²SCAN", "program": "dft", "known_error": "On metals of V to Ni other than oxides and halides in our tests, it told rightly whether a magnet has a net moment or is an antiferromagnet in 82 of 96, made strong magnets' net moments 14% too large on average, and gave moments to 13 of 22 that have no magnetic order. Its competing phases and elements may have used any of our builds. Put on one zero, their energies agreed within 0.13 meV per atom in nine of ten, but about one magnetic run in fifty ended in another state."}, "notes": ["The moments are spins alone, and a site's is that within a sphere whose radius is about 0.4 of its atom's shortest bond.", "A label such as S1 counts that element's sites, in the structure's order.", "Plain r²SCAN's moments in the antiferromagnetic metals that we tested were about right where the measured ones are large, but 1 to 2 μB too high where those are about 2 μB or less. Plain r²SCAN also gives moments, small or large, to many metals that have no magnetic order.", "Without a U, r²SCAN can turn an insulating sulfide or selenide with moments into a metal, as r²SCAN did GaV₄S₈ in our tests, though most such metals had no gap in HSE06 either."], "caution": "Some of these results are doubtful; see the notes after them.", "structure": {"cell": {"a": 7.727, "b": 3.554, "c": 9.174, "beta": 103.15}, "sites": [["Na", "2e", 0.1815, 0.25, 0.1975], ["Mn", "2e", 0.644, 0.25, 0.1198], ["Fe", "2e", 0.0933, 0.25, 0.5981], ["S", "2e", 0.126, 0.25, 0.8504], ["S", "2e", 0.5524, 0.25, 0.843], ["S", "2e", 0.7902, 0.25, 0.4973]], "relaxed_in": "r²SCAN", "starting_structure": "a calculated one from the Alexandria database"}, "values": {"magnetic_order": "antiferromagnetic", "kind_of_order_is_decided_in_this_method": true, "net_moment_μB_per_formula_unit": 0.0, "site_moments_μB": {"Mn": [3.89, -3.89], "Fe": [3.21, -3.21], "S1": [0.08, -0.08], "S2": [0.04, -0.04], "S3": [0.04, -0.04]}, "list_of_orders": [{"order": "spins opposed in half of the Fe–Fe pairs at 2.70 Å, half of the Fe–Mn pairs at 3.40 Å, all at 4.94 Å, none at 5.63 Å and all at 6.52 Å", "energy_meV_per_magnetic_atom": -225}, {"order": "the ground state's order (spins opposed in half of the Fe–Fe pairs at 2.70 Å, half of the Fe–Mn pairs at 3.40 Å, all at 4.94 Å, none at 5.63 Å and none at 6.52 Å)", "energy_meV_per_magnetic_atom": -224}, {"order": "spins opposed in half of the Fe–Fe pairs at 2.70 Å, half of the Fe–Mn pairs at 3.40 Å, all at 4.94 Å, all at 5.63 Å and none at 6.52 Å", "energy_meV_per_magnetic_atom": -218}, {"order": "spins opposed in all of the Fe–Fe pairs at 2.70 Å, all of the Fe–Mn pairs at 3.40 Å, none at 4.94 Å, none at 5.63 Å and none at 6.52 Å", "energy_meV_per_magnetic_atom": -140}, {"order": "Fe opposed to Mn (spins opposed in none of the Fe–Fe pairs at 2.70 Å, all of the Fe–Mn pairs at 3.40 Å, all at 4.94 Å, all at 5.63 Å and all at 6.52 Å)", "energy_meV_per_magnetic_atom": -110}, {"order": "parallel spins", "energy_meV_per_magnetic_atom": 0}]}, "ground_state": {"method": "r²SCAN", "program": "dft", "energy_above_hull_meV_per_atom": 40}, "notes_on_the_results": {"notes": ["By their coarse meshes of k-points, the list's energies can be several meV off.", "The crystal's relaxation moved far from the starting structure.", "Spins are opposed in half of the Fe–Fe pairs at 2.70 Å and in half of the Mn–Mn pairs at 3.27 Å.", "This is the lowest state found from 40 collinear starts. The list's distances and energies, per Mn or Fe atom, are from rougher runs with fewer k-points, on one structure close to the final one. With the two compared states relaxed and with the full k-points, this state lies 175 meV per Mn or Fe atom below parallel spins. The order that is lowest in the list ends 0.7 meV per Mn or Fe atom above this one. The list leaves out further states, from −213 up.", "In its magnetic order, a distortion strains the crystal by up to 0.6% and shifts atoms by up to 0.09 Å, which is averaged out in the structure that is given. Before that averaging, Mn has 5 S at 2.38 to 2.53 Å; Fe has 4 S at 2.23 to 2.32 Å."]}}